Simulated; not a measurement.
{"formula": "C22H24N2NiO8", "space_group": "P-1", "property": "band gap", "method": {"name": "HSE06, without phonons or spin–orbit coupling", "program": "dft", "known_error": "In our tests on 44 magnetic insulators of 3d metals, HSE06 missed the measured gap, mostly an edge of absorption, by 0.7 eV on average, and was usually too wide."}, "notes": ["The least direct gap is taken within one spin.", "Excitations within a partly filled d shell can absorb light far below this gap.", "Coordinates of k are in the reciprocal axes of the conventional cell.", "The remaining notes are on the crystal's structure and ground state.", "r²SCAN+rVV10 can choose the wrong magnetic order, or give one to a crystal that really has none."], "caution": "The crystal's structure or ground state is in some doubt; see the notes after the results.", "structure": {"cell": {"a": 7.01, "b": 7.121, "c": 10.235, "alpha": 97.37, "beta": 101.53, "gamma": 97.97}, "sites": [["N", "2i", 0.1769, 0.0419, 0.1943], ["H", "2i", 0.0486, 0.092, 0.731], ["H", "2i", 0.0477, 0.5585, 0.749], ["H", "2i", 0.077, 0.6694, 0.0644], ["H", "2i", 0.1234, 0.384, 0.0519], ["H", "2i", 0.1612, 0.8768, 0.4845], ["H", "2i", 0.2545, 0.381, 0.3919], ["H", "2i", 0.2591, 0.3954, 0.8431], ["H", "2i", 0.3053, 0.8666, 0.9546], ["H", "2i", 0.3358, 0.0803, 0.9285], ["H", "2i", 0.3448, 0.8447, 0.6531], ["H", "2i", 0.4221, 0.1829, 0.1424], ["H", "2i", 0.4777, 0.4104, 0.6123], ["Ni", "1a", 0, 0, 0], ["C", "2i", 0.0275, 0.5309, 0.6401], ["C", "2i", 0.1085, 0.9619, 0.2913], ["C", "2i", 0.1433, 0.4337, 0.4398], ["C", "2i", 0.1743, 0.4623, 0.5813], ["C", "2i", 0.2287, 0.9452, 0.4125], ["C", "2i", 0.3557, 0.4228, 0.6622], ["C", "2i", 0.3701, 0.1128, 0.2196], ["C", "2i", 0.3803, 0.3971, 0.7916], ["C", "2i", 0.4322, 0.0108, 0.4373], ["C", "2i", 0.4356, 0.6449, 0.1274], ["C", "2i", 0.5009, 0.0986, 0.3371], ["O", "2i", 0.0434, 0.2837, 0.9794], ["O", "2i", 0.2352, 0.9634, 0.9126], ["O", "2i", 0.2705, 0.5884, 0.1539], ["O", "2i", 0.4577, 0.7387, 0.0324]], "relaxed_in": "r²SCAN+rVV10", "starting_structure": "a measured one from the Crystallography Open Database"}, "values": {"band_gap_eV": 3.03, "gap_type": "indirect", "valence_top_at": "Γ", "conduction_bottom_at": "zone-boundary point k = (−0.5, 0.5, 0.5)", "least_direct_gap_eV": 3.08, "least_direct_gap_at": "zone-boundary point k = (−0.5, 0.5, 0.5)"}, "ground_state": {"method": "r²SCAN+rVV10", "program": "dft", "energy_above_hull_meV_per_atom": 151, "band_gap_eV": 2.09, "magnetic_order": "ferromagnetic", "kind_of_order_is_decided_in_this_method": false}, "notes_on_the_results": {"notes": ["Both edges belong to the majority spin.", "The remaining notes are on the crystal's structure and ground state.", "Its volume ends 6% smaller than in the measured structure from which it began. The calculation leaves out thermal and zero-point expansion.", "The magnetic order is undecided, since the lowest states are too close to rank with confidence. The spins lie 7.0 Å or more apart and hardly couple, so they would be paramagnetic at all but the lowest temperatures."]}, "run_times": {"this_property": ["HSE06 single point with band energies (57 atoms, 18 k-points, bands at 6 k-points, spin-polarised): 80 s on 16 vCPUs (AMD EPYC)."]}}